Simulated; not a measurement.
{"formula": "Y2ScMg", "space_group": "P4/mmm", "property": "Bader charges", "method": {"name": "r²SCAN, with Bader's analysis of the density", "program": "our DFT code", "known_error": "In our tests on over 100 crystals, our DFT code's and VASP's mean charges of an element differed by 0.01 e in the median, and by about 0.3 e at most, in perchlorates, where our DFT code's match a calculation with all the electrons."}, "notes": ["A Bader charge is not an oxidation state: in a salt it's usually smaller, and in an alloy it also counts how the atoms share the space.", "Our own script averages the atoms' charges, and gives any maximum of the density on a bond between two like atoms of a non-metal or metalloid to those atoms.", "Electrons between the atoms, as in an electride, count as an atom's unless the density has a maximum there.", "The remaining notes are on the crystal's structure and ground state.", "r²SCAN can give a metal moments that are too large, or that the real one lacks, and can choose the wrong order."], "values": {"mean_charges_e": {"Y": 0.77, "Sc": -0.71, "Mg": -0.83}, "mean_basin_volumes_Å3": {"Y": 25.2, "Sc": 33.4, "Mg": 30.6}}, "structure": {"cell": {"a": 3.657, "c": 8.558}, "sites": [["Y", "2g", 0, 0, 0.2554], ["Sc", "1c", 0.5, 0.5, 0], ["Mg", "1d", 0.5, 0.5, 0.5]], "relaxed_in": "r²SCAN", "starting_structure": "a calculated one from the Alexandria database"}, "ground_state": {"method": "r²SCAN", "program": "our DFT code", "energy_above_hull_meV_per_atom": 44, "magnetic_order": "ferromagnetic"}, "run_times": {"this_property": ["Our DFT code, r²SCAN single point with Bader charges (4 atoms, 1,960 k-points, spin-polarised): 69 s on 4 vCPUs (AMD EPYC)."]}}